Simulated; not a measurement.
{"formula": "HgIn2Se4", "space_group": "I-4", "property": "the gap and the moments in a hybrid functional", "method": {"name": "a hybrid functional, starting from the crystal as relaxed in r²SCAN+rVV10", "program": "dft", "settings": {"hybrid": "PBE0"}, "run_in": "PBE0", "as_run": ["The DFT code calculated the crystal as relaxed in r²SCAN+rVV10, with no atom moved, in PBE0, which has 25% exact exchange at every range, with the rest of exchange and correlation from PBE."], "in_general": "Bands and any moments are made self-consistent in the hybrid from the ground state's magnetic order, with atoms held and without spin–orbit coupling. The less a crystal screens, the more exact exchange it needs. In our tests against 125 nonmagnetic solids' measured gaps, HSE06 was mostly nearer where PBE0 gave under 5 eV, which averaged 0.5 too wide. PBE0 was nearer above. Beyond 6.5 eV both fell short. The DFT code gives the levels and the moments, and our own scripts find the band edges among them."}, "notes": ["The DFT code calculated the crystal as relaxed in r²SCAN+rVV10, with no atom moved, in PBE0, which has 25% exact exchange at every range, with the rest of exchange and correlation from PBE."], "values": {"band_gap_by_PBE0_in_eV": 2.04}, "structure": {"cell": {"a": 5.877, "c": 11.575}, "sites": [["Hg", "2a", 0, 0, 0], ["In", "2b", 0, 0, 0.5], ["In", "2c", 0, 0.5, 0.25], ["Se", "8g", 0.2217, 0.2674, 0.639]], "relaxed_in": "r²SCAN+rVV10", "starting_structure": "a measured one from the Crystallography Open Database"}, "notes_on_the_results": {"notes": ["Band gap (PBE0): 2.04 eV, direct, at Γ. r²SCAN+rVV10's own gap is 1.00 eV, and direct."]}, "run_times": {"this_calculation": ["PBE0 single point (7 atoms, 75 k-points): 46 s on 16 vCPUs (AMD EPYC).", "PBE0 single point with band energies (7 atoms, 75 k-points, bands at 1 k-point): 27 s on 16 vCPUs (AMD EPYC).", "Together these used 19 vCPU-minutes."]}}